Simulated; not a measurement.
{"formula": "Mn2AlO6", "space_group": "P-31m", "property": "magnetic ground state among collinear orders", "method": {"name": "r²SCAN+U (U = 1.7 eV on Mn)", "program": "dft", "known_error": "On oxides and halides with a U in our tests, it told rightly whether a magnet has a net moment or is an antiferromagnet in 158 of 184, missed measured ordered moments by 0.3 μB on average, and gave an order to 10 of 11 that really have none. Its competing phases and elements may have used any of our builds. Put on one zero, their energies agreed within 0.13 meV per atom in nine of ten, but about one magnetic run in fifty ended in another state."}, "notes": ["The moments are spins alone, and a site's is that within a sphere whose radius is about 0.4 of its atom's shortest bond.", "The polarisation is averaged over about 0.1 eV."], "caution": "Some of these results are doubtful; see the notes after them.", "structure": {"cell": {"a": 4.767, "c": 4.139}, "sites": [["Mn", "2c", "1/3", "2/3", 0], ["Al", "1b", 0, 0, 0.5], ["O", "6k", 0.3383, 0, 0.2451]], "relaxed_in": "r²SCAN+U (U = 1.7 eV on Mn)", "starting_structure": "a calculated one from the Alexandria database"}, "values": {"magnetic_order": "ferromagnetic", "kind_of_order_is_decided_in_this_method": true, "net_moment_μB_per_formula_unit": 5.0, "magnetisation_T": 0.72, "site_moments_μB": {"Mn": 2.55, "O": -0.14}, "spin_polarisation_at_fermi_level_percent": 100, "whole_band_gap_of_the_insulating_spin_eV": 2.72, "list_of_orders": [{"order": "parallel spins", "energy_meV_per_magnetic_atom": 0}, {"order": "spins opposed in 2/3 of the Mn–Mn pairs at 2.75 Å, all at 4.14 Å and none at 5.50 Å", "energy_meV_per_magnetic_atom": 37}, {"order": "spins opposed in 1/3 of the Mn–Mn pairs at 2.75 Å, none at 4.14 Å and 2/3 at 5.50 Å", "energy_meV_per_magnetic_atom": 40}, {"order": "spins opposed in all of the Mn–Mn pairs at 2.75 Å, all at 4.14 Å and all at 5.50 Å", "energy_meV_per_magnetic_atom": 42}]}, "ground_state": {"method": "r²SCAN+U", "program": "dft", "energy_above_hull_meV_per_atom": 111}, "notes_on_the_results": {"notes": ["By their coarse meshes of k-points, the list's energies can be several meV off.", "This is the lowest state found from 19 collinear starts. The list's distances and energies, per Mn, are from rougher runs with fewer k-points, on the structure relaxed from parallel spins. With the two compared states relaxed and with the full k-points, the best other state of short period lies 15.5 meV per Mn higher. An order that turns over less often, as with two layers up and two down, or unevenly, as with one spin in four, lies closer to parallel spins, at +6.8 meV per Mn with the full k-points, but isn't counted as the best other state. The list leaves out further states, from +44 up.", "The best other state, which lay at +37 meV per Mn in the rougher runs, has relaxed into a structure that differs from the ground state's by a strain of up to 1.9% and shifts of up to 0.02 Å. A start with parallel spins that is relaxed from there reaches no clearly lower form.", "The Mn ions lie on a symmetry axis and, by a rough count from the net moment, may have their d level partly filled. Uniform strains that split it led to no clearly lower state, but no run started from a Jahn–Teller distortion that alternates from ion to ion. So r²SCAN+U could have missed a gap that needs such a distortion, or an order of the orbitals or charges.", "The electrons with a U may settle in several states, and this is the lowest that a search found in this cell.", "It is a half-metal, with its gap in the minority spin.", "The crystal comes out as a metal with its U, which suits insulators: a U favours moments, and an order of charges or orbitals that would open a gap can be missed."]}}